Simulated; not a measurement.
{"formula": "C16H24N6O8", "space_group": "P-1", "property": "refractive index and optical absorption", "method": {"name": "r²SCAN+rVV10 by independent particles, moved to HSE06's gap, without excitons, local fields, phonons or spin–orbit coupling", "program": "dft", "known_error": "In our tests on three crystals of molecules or rare-gas atoms the refractive index was 6 to 9% too high, partly because their relaxed cells are denser than the measured ones."}, "notes": ["Local fields, which are strong in a molecule or a molecular ion, would lower the index most along its bonds, and can halve the birefringence, though they hardly changed a carbonate's.", "The onsets rest on HSE06's gap, which is too narrow in such crystals, and leave out excitons, which lower a real edge and so take back much of that error, or reverse it. In our two tests, that gap lay 0.3 and 0.4 eV above the measured edge of absorption.", "Coordinates of k are in the reciprocal axes of the conventional cell.", "The remaining notes are on the crystal's structure and ground state.", "In a crystal of molecules, the gap in r²SCAN+rVV10 was typically 35 to 45% narrower than by G₀W₀ in our tests."], "values": {"refractive_index_at_long_wavelengths": 1.68, "electronic_permittivity": 2.82, "refractive_index_at_589_nm": 1.71, "refractive_index_at_589_nm_by_polarisation": {"at 46° from a": 1.5, "at 34° from b": 1.78, "at 34° from c": 1.82}, "birefringence_at_long_wavelengths": 0.294, "birefringence_at_589_nm": 0.322, "abbe_number": 36, "onset_of_direct_absorption_at_1_per_μm_eV": 5.16, "onset_above_band_gap_eV": 0.18, "onset_of_direct_absorption_at_10_per_μm_eV": 5.36, "direct_absorption_at_589_nm_per_μm": 0, "efficiency_of_an_ideal_solar_cell_0.5_μm_thick_by_direct_absorption_percent": 0.0}, "structure": {"cell": {"a": 4.465, "b": 9.26, "c": 11.164, "alpha": 78.4, "beta": 84.73, "gamma": 87.23}, "sites": [["C", "2i", 0.052, 0.0938, 0.2569], ["C", "2i", 0.0872, 0.0209, 0.0491], ["C", "2i", 0.1196, 0.9438, 0.8435], ["C", "2i", 0.2458, 0.5228, 0.1227], ["C", "2i", 0.3021, 0.2582, 0.5573], ["C", "2i", 0.3938, 0.352, 0.64], ["C", "2i", 0.4044, 0.6765, 0.2711], ["C", "2i", 0.4169, 0.549, 0.2211], ["H", "2i", 0.0491, 0.3845, 0.9864], ["H", "2i", 0.0459, 0.8183, 0.5835], ["H", "2i", 0.12, 0.5469, 0.5858], ["H", "2i", 0.1981, 0.1862, 0.22], ["H", "2i", 0.1886, 0.0005, 0.301], ["H", "2i", 0.224, 0.1165, 0.0086], ["H", "2i", 0.2454, 0.9303, 0.0812], ["H", "2i", 0.2629, 0.0376, 0.8047], ["H", "2i", 0.2695, 0.8499, 0.8774], ["H", "2i", 0.2861, 0.9496, 0.5996], ["H", "2i", 0.2648, 0.7742, 0.2476], ["H", "2i", 0.2989, 0.7751, 0.6828], ["O", "2i", 0.0766, 0.6376, 0.0787], ["O", "2i", 0.105, 0.3113, 0.485], ["O", "2i", 0.2595, 0.4055, 0.0857], ["O", "2i", 0.4263, 0.1328, 0.5662], ["N", "2i", 0.16, 0.8614, 0.6455], ["N", "2i", 0.2769, 0.4897, 0.6413], ["N", "2i", 0.3873, 0.5526, 0.724]], "relaxed_in": "r²SCAN+rVV10", "starting_structure": "a measured one from the Crystallography Open Database"}, "ground_state": {"method": "r²SCAN+rVV10", "program": "dft", "energy_above_hull_meV_per_atom": 155, "magnetic_order": "none"}, "notes_on_the_results": {"notes": ["Every transition is moved up by 1.18 eV, which makes the least direct gap 5.02 eV, as in HSE06. The band gap in HSE06 is 4.98 eV, and without phonons nothing is absorbed between the two.", "The transition across r²SCAN+rVV10's least direct gap, at the zone-boundary point k = (0, 0, 0.5), is weak: its Kane energy 2|p|²/m is 0.03 eV, as a mean over polarisations. The first transition at that point whose mean Kane energy is 1 eV or more lies 0.65 eV higher.", "Some polarisation reaches 1 per μm at 5.07 eV, and at 5.47 eV all of them do, a spread of 0.40 eV. The first polarisation lies at 47° from b and the last at 36° from a, 62° apart. In between, the strongest absorption falls back to 1.8 per μm, at 5.26 eV.", "Up to 12 eV, the mean ε₂, smoothed by 0.1 eV, has peaks of 3.2 at 5.7 eV, 3.8 at 6.3 eV and 1.8 at 11.0 eV."]}, "run_times": {"this_property": ["HSE06 single point with band energies (54 atoms, 12 k-points, bands at 4 k-points): 28 s on 16 vCPUs (Intel Xeon).", "r²SCAN+rVV10 single point with independent-particle optics (54 atoms, 40 k-points, 20-point k-mesh for the optics, 201 bands, k·p interpolation between the k-points): 58 s on 16 vCPUs (AMD EPYC).", "r²SCAN+rVV10 single point with independent-particle optics (54 atoms, 40 k-points, 1 k-point for the optics, 78 empty bands): 22 s on 16 vCPUs (AMD EPYC).", "Together these used 29 vCPU-minutes."]}}